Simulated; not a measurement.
{"formula": "Ti4Mn5Al", "space_group": "P4/mmm", "property": "Bader charges", "method": {"name": "r²SCAN, with Bader's analysis of the density", "program": "our DFT code", "known_error": "In our tests on over 100 crystals, our DFT code's and VASP's mean charges of an element differed by 0.01 e in the median, and by about 0.3 e at most, in perchlorates, where our DFT code's match a calculation with all the electrons."}, "notes": ["Sites are numbered by element in the order of the structure's list, and are given only where an element's atoms differ by 0.05 e or more.", "A Bader charge is not an oxidation state: in a salt it's usually smaller, and in an alloy it also counts how the atoms share the space.", "Our own script averages the atoms' charges, and gives any maximum of the density on a bond between two like atoms of a non-metal or metalloid to those atoms.", "Electrons between the atoms, as in an electride, count as an atom's unless the density has a maximum there.", "The remaining notes are on the crystal's structure and ground state.", "r²SCAN can give a metal moments that are too large, or that the real one lacks, and can choose the wrong order."], "caution": "The crystal's structure or ground state is in some doubt; see the notes after the results.", "structure": {"cell": {"a": 3.045, "c": 14.974}, "sites": [["Ti", "2g", 0, 0, 0.101], ["Ti", "2g", 0, 0, 0.299], ["Mn", "1c", 0.5, 0.5, 0], ["Mn", "2h", 0.5, 0.5, 0.2013], ["Mn", "2h", 0.5, 0.5, 0.4008], ["Al", "1b", 0, 0, 0.5]], "relaxed_in": "r²SCAN", "starting_structure": "a calculated one from the Alexandria database"}, "values": {"mean_charges_e": {"Ti": 1.1, "Mn": -0.99, "Al": 0.53}, "charges_of_unlike_sites_e": {"Mn1": -1.09, "Mn2": -1.11, "Mn3": -0.81}, "mean_basin_volumes_Å3": {"Ti": 10.5, "Mn": 17.0, "Al": 11.8}}, "ground_state": {"method": "r²SCAN", "program": "our DFT code", "energy_above_hull_meV_per_atom": 54, "magnetic_order": "ferrimagnetic", "kind_of_order_is_decided_in_this_method": false}, "notes_on_the_results": {"notes": ["The remaining notes are on the crystal's structure and ground state.", "The magnetic order is undecided, since the lowest states are too close to rank with confidence."]}, "run_times": {"this_property": ["Our DFT code, r²SCAN single point with Bader charges (10 atoms, 676 k-points, spin-polarised): 31 s on 16 vCPUs (AMD EPYC)."]}}